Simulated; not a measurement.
{"formula": "CaCuPu2O8", "space_group": "Cmmm", "property": "magnetic ordering temperature, exchange couplings and magnons", "method": {"name": "r²SCAN linear response, with a classical Monte Carlo", "program": "The DFT code and UppASD 6.0.2", "known_error": "On insulators it came within a fifth of the measured ordering temperature for 10 of 16 in our first test, but within a quarter for only 3 of 11 in a second, where it gave 0.5 to 5 times the measured one."}, "notes": ["The spins are turned slightly, with all the electrons free to relax, and the energy is mapped on E = −Σ J e·e over pairs of unit vectors, so a positive J favours parallel spins.", "The response is on a k-mesh of 90 points, with 252 empty bands and a smearing of 0.05 eV.", "The response leaves out the U with which the crystal was relaxed.", "The Curie–Weiss temperature is much rougher than an ordering temperature, and can have the wrong sign where couplings compete.", "On Cu, r²SCAN's magnons are probably too high, as Sr₂CuO₂Cl₂'s are by over half.", "An element's sites are numbered as they come in the structure.", "The remaining notes are on the crystal's structure and ground state.", "r²SCAN+U can choose the wrong magnetic order, or give one to a crystal that really has none."], "caution": "The crystal's structure or ground state is in some doubt; see the notes after the results.", "values": {"neel_temperature_K": null}, "structure": {"cell": {"a": 6.659, "b": 6.785, "c": 6.989}, "sites": [["Ca", "2a", 0, 0, 0], ["Cu", "2d", 0, 0, 0.5], ["Pu", "4l", 0, 0.5, 0.2553], ["O", "4i", 0, 0.3203, 0], ["O", "4j", 0, 0.2914, 0.5], ["O", "8o", 0.2176, 0, 0.264]], "relaxed_in": "r²SCAN+U (U = 1 eV on Pu)", "starting_structure": "a calculated one from the Alexandria database"}, "ground_state": {"method": "r²SCAN+U", "program": "dft", "energy_above_hull_meV_per_atom": 176, "magnetic_order": "antiferromagnetic"}, "notes_on_the_results": {"notes": ["Because of the f moments of Pu, none of the figures below is given as a value.", "In this calculation it is an insulator. Its spins are Cu 0.88 and Pu 2.00 μB, with what they induce around them. The moment on O2 (0.15 μB) counts as induced, and not as a spin. Spin–orbit coupling is left out, and the functional describes the f moments of Pu badly, so what follows may be far from the truth.", "The chief couplings in meV, each with the first atom's number of such neighbours and how their spins lie: Pu–Pu +28.1 (1 at 3.42 Å, parallel), +28.3 (1 at 3.57 Å, parallel), −1.0 (2 at 6.66 Å, parallel); Cu–Pu +2.1 (4 at 3.74 Å, parallel), −2.8 (4 at 3.80 Å, opposed); Cu–Cu −2.1 (2 at 4.75 Å, opposed), +0.5 (2 at 4.75 Å, opposed).", "All of one atom's couplings add up to: Cu +23.2, Pu +65.2 meV. In such a sum each counts as positive where it favours this order. The model fades them out between 7 and 14 Å, and each sum is of the faded ones, though the chief couplings are given whole. In the model, parallel spins lie 9.5 meV per spin above this order, with the structure held.", "In the model this order is stable against every small turn, so no spiral, canting or other order lies lower.", "In a classical Monte Carlo (UppASD) it orders at 76 K, against 233 K in mean field. The Curie–Weiss temperature is +185 K for these classical spins.", "Magnons, by UppASD's linear spin-wave theory without anisotropy: their band is 123 meV wide, and long waves travel at 9.6 km/s in the fastest direction and 1.3 in the slowest.", "With the same couplings, quantum spins that all had one S would have mean-field and Curie–Weiss temperatures (S + 1)/S times as large as these classical ones. But the model's moments differ in size, and if the real spins do too, no such factor holds.", "The remaining notes are on the crystal's structure and ground state.", "The ground state's moments on plutonium are the spins alone, without the orbital moments that spin–orbit coupling brings. The real moments on plutonium, and their order, may be quite different, or they may vanish.", "An order of the f orbitals strains the crystal by up to 1.0% and shifts atoms by up to 0.09 Å, which is averaged out in the structure that is given.", "The crystal has moments on Cu, which has no U, and in our tests on such compounds the gap in r²SCAN+U was typically a third of HSE06's."]}, "run_times": {"this_property": ["r²SCAN single point (24 atoms, 48 k-points, spin-polarised, light settings): 22 s on 16 vCPUs (Intel Xeon).", "r²SCAN single point with exchange couplings (24 atoms, 90 k-points, spin-polarised): 28 min on 16 vCPUs (Intel Xeon).", "UppASD, classical Heisenberg Monte Carlo temperature scan with the model's ground state and spin waves (6 spins and 624 couplings per cell, supercells of some thousands of spins): 18 s on 16 vCPUs (Intel Xeon).", "Together these used 7.6 vCPU-hours."]}}